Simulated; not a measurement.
{"formula": "Na3CoO4", "space_group": "Fmm2", "property": "magnetic ground state among collinear orders", "method": {"name": "r²SCAN+U (U = 2.3 eV on Co)", "program": "dft", "known_error": "On oxides and halides with a U in our tests, it told rightly whether a magnet has a net moment or is an antiferromagnet in 158 of 184, missed measured ordered moments by 0.3 μB on average, and gave an order to 10 of 11 that really have none. Its competing phases and elements may have used any of our builds. Put on one zero, their energies agreed within 0.13 meV per atom in nine of ten, but about one magnetic run in fifty ended in another state."}, "notes": ["The moments are spins alone, and a site's is that within a sphere whose radius is about 0.4 of its atom's shortest bond.", "A label such as O2 counts that element's sites, in the structure's order.", "In our tests on oxides, the gap in r²SCAN with a U missed measured ones by 0.5 eV on average, and was about as often too wide as too narrow."], "caution": "Some of these results are doubtful; see the notes after them.", "structure": {"cell": {"a": 6.877, "b": 8.777, "c": 6.696}, "sites": [["Na", "4a", 0, 0, 0], ["Na", "8b", 0.25, 0.25, 0.24], ["Co", "4a", 0, 0, 0.5529], ["O", "8c", 0, 0.1876, 0.4713], ["O", "8d", 0.2142, 0, 0.6927]], "relaxed_in": "r²SCAN+U (U = 2.3 eV on Co)", "starting_structure": "a calculated one from the Alexandria database"}, "values": {"magnetic_order": "antiferromagnetic", "kind_of_order_is_decided_in_this_method": true, "net_moment_μB_per_formula_unit": 0.0, "site_moments_μB": {"Co": [2.36, -2.36], "O2": [0.31, -0.31], "O1": [0.25, -0.25]}, "list_of_orders_from_another_structure_or_filling": [{"order": "the ground state's order (spins opposed in half of the Co–Co pairs at 5.17 Å and all at 5.58 Å)", "energy_meV_per_magnetic_atom": -19.3}, {"order": "spins opposed in half of the Co–Co pairs at 5.17 Å and half at 5.58 Å", "energy_meV_per_magnetic_atom": -10.2}, {"order": "parallel spins", "energy_meV_per_magnetic_atom": 0}, {"order": "spins opposed in all of the Co–Co pairs at 5.17 Å and none at 5.58 Å", "energy_meV_per_magnetic_atom": 0.1}]}, "ground_state": {"method": "r²SCAN+U", "program": "dft", "energy_above_hull_meV_per_atom": 95}, "notes_on_the_results": {"notes": ["By their coarse meshes of k-points, the list's energies can be several meV off.", "The runs in the list of orders had another structure, spin state or filling of the orbitals than the ground state, so their energies don't measure the coupling of its spins.", "The crystal's relaxation began in space group I-42m with 8 atoms in the primitive cell, and didn't keep that symmetry.", "Spins are parallel out to 4.80 Å, and opposed in all of the Co–Co pairs at 5.52 Å and in all at 5.58 Å. The spins form alternating (010) layers, 4.4 Å apart. In the usual tetragonal axes of the undistorted crystal, they are (110) layers.", "This is the lowest state found from 15 collinear starts. The list's distances and energies, per Co, are from rougher runs with fewer k-points, on one structure from earlier in the search, far from the final one. With the two compared states relaxed and with the full k-points, this state lies 16.5 meV per Co below parallel spins.", "Parallel spins gain 131 meV per Co by a distortion that changes the crystal's symmetry, to which an opposed order led, and the comparison allows for that.", "The electrons with a U may settle in several states, and this is the lowest that a search found in this cell."]}}